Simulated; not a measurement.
{"formula": "GdCd", "space_group": "Pm-3m", "property": "magnetic ground state among collinear orders", "method": {"name": "r²SCAN", "program": "dft", "known_error": "On compounds whose moments are Gd's in our tests, it told rightly whether a magnet has a net moment or is an antiferromagnet in 74 of 88, and gave a net moment to 14 of the 68 antiferromagnets. Its competing phases and elements may have used one too. Put on one zero, their energies agreed within 0.13 meV per atom in nine of ten, but about one magnetic run in fifty ended in another state."}, "notes": ["The moments are spins alone, and a site's is that within a sphere whose radius is about 0.4 of its atom's shortest bond.", "The polarisation is averaged over about 0.1 eV.", "r²SCAN can choose the wrong magnetic order in a metal."], "caution": "Some of these results are doubtful; see the notes after them.", "structure": {"cell": {"a": 3.758}, "sites": [["Gd", "1a", 0, 0, 0], ["Cd", "1b", 0.5, 0.5, 0.5]], "relaxed_in": "r²SCAN", "starting_structure": "a calculated one from the Materials Project"}, "values": {"magnetic_order": "ferromagnetic", "kind_of_order_is_decided_in_this_method": true, "net_moment_μB_per_formula_unit": 7.86, "magnetisation_T": 1.73, "site_moments_μB": {"Gd": 7.39, "Cd": 0.04}, "spin_polarisation_at_fermi_level_percent": 0, "list_of_orders": [{"order": "parallel spins", "energy_meV_per_magnetic_atom": 0}, {"order": "spins opposed in 1/6 of the Gd–Gd pairs at 3.76 Å", "energy_meV_per_magnetic_atom": 21}, {"order": "spins opposed in 1/3 of the Gd–Gd pairs at 3.76 Å", "energy_meV_per_magnetic_atom": 38}, {"order": "spins opposed in 2/3 of the Gd–Gd pairs at 3.76 Å", "energy_meV_per_magnetic_atom": 81}, {"order": "spins opposed in all of the Gd–Gd pairs at 3.76 Å", "energy_meV_per_magnetic_atom": 117}]}, "measured": ["The measured magnetic order is ferromagnetic, by magnetisation measurements (Sekizawa and Yasukochi, Journal of the Physical Society of Japan, 1966).", "A real order can be non-collinear, or repeat over a longer distance than any of the few arrangements that are calculated."], "ground_state": {"method": "r²SCAN", "program": "dft", "energy_above_hull_meV_per_atom": 0}, "notes_on_the_results": {"notes": ["By their coarse meshes of k-points, the list's energies can be several meV off.", "This is the lowest state found from five collinear starts. The list's distances and energies, per Gd, are from rougher runs with fewer k-points, on the structure relaxed from parallel spins. With the two compared states relaxed and with the full k-points, the best other state of short period lies 35 meV per Gd higher. An order that turns over less often, as with two layers up and two down, lies closer to parallel spins, at +19.7 meV per Gd with the full k-points, but isn't counted as the best other state."]}}